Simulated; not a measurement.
{"formula": "Mg5Rh6Al", "space_group": "Immm", "property": "optical response and colour of a metal", "method": {"name": "r²SCAN", "program": "dft", "known_error": "In our tests on 21 metals, its reflectance near 633 nm missed the measured one by 4 percentage points in the median, but by 19 to 28 in copper, TiN and AuAl₂, and in an earlier test by 38 in VN."}, "notes": ["The spectrum is that of independent particles, without local fields or spin–orbit coupling. The free electrons' damping isn't calculated, but taken as 0.1 eV. The transitions between bands are smeared by 0.1 eV, and their lifetimes, which would smooth peaks and dips, are left out.", "A reflectance is a flat surface's at normal incidence, and the colour is that of its mirror reflection in daylight. They and ε are means over polarisations. The film is free-standing and has that mean ε, and the sunlight is AM1.5G. The sphere is far smaller than the wavelength, and a value for a range is a mean over photon energy.", "The lowest plasmon is taken as the first energy at which ε₁ rises through zero with an ε₂ under 2, or under 5 if that zero is sharp. The strongest peak of energy loss can lie far higher. Over 8 eV ε₁ often grazes zero, so the plasmon can be many eV wide, and another zero could have counted. Its energy hasn't been tested against measurement."], "values": {"unscreened_plasma_energy_of_free_electrons_eV": 6.36, "least_unscreened_plasma_energy_over_polarisations_eV": 6.31, "polarisation_of_plasmon_and_onset": "none, as they are those of the mean ε", "lowest_plasmon_eV": 15.71, "interband_onset_eV": null, "reflectance_percent": {"450 nm": 50, "550 nm": 54, "633 nm": 56, "650 nm": 55}, "permittivity_at_633_nm": {"ε1": -4.8, "ε2": 13}, "interband_ε2": {"0.5 eV": 43, "0.75 eV": 21, "1 eV": 13, "1.25 eV": 7.9, "1.5 eV": 8.9, "2 eV": 13, "3 eV": 9.4, "5 eV": 5.8}, "plasmonic_quality_−ε1/ε2_at_633_nm": 0.37, "colour_CIELAB": {"L*": 78, "a*": 2, "b*": 4, "C*": 4}, "sunlight_absorbed_by_an_opaque_piece_percent": 33, "daylight_through_a_10_nm_film_percent": 35, "width_of_hyperbolic_range_eV": 0.0, "absorption_of_a_small_sphere_in_water_um2_per_um3": {"400 to 700 nm": 24, "700 to 1350 nm": 6.6}, "mean_interband_ε2_from_800_to_2500_nm": 16}, "structure": {"cell": {"a": 4.333, "b": 6.154, "c": 12.998}, "sites": [["Mg", "2a", 0, 0, 0], ["Mg", "4i", 0, 0, 0.3293], ["Mg", "4j", 0.5, 0, 0.1653], ["Rh", "4h", 0, 0.2372, 0.5], ["Rh", "8l", 0, 0.2566, 0.1623], ["Al", "2d", 0.5, 0, 0.5]], "relaxed_in": "r²SCAN", "starting_structure": "a calculated one from the Alexandria database"}, "ground_state": {"method": "r²SCAN", "program": "dft", "energy_above_hull_meV_per_atom": 0, "magnetic_order": "none"}, "notes_on_the_results": {"notes": ["The free electrons' plasma energy is 6.36 eV (6.4 along a, 6.4 along b and 6.3 along c). The mean ε₁ first rises through zero at 4.54 eV, but with an ε₂ of 4.7 that is too damped to count as a plasmon. With such a loss a zero counts only if its width is under a fifth of its energy, and this one's width is 2.61 eV. The lowest zero that is sharp, or has little loss, is the plasmon at 15.71 eV.", "Up to 8 eV, the mean ε₂ of the transitions between bands has local peaks of 13 at 2.0 eV and 6.1 at 5.2 eV. It is already over 1 at 0.3 eV, the lowest energy that is looked at, so no onset is given. A clear window, in which it stays under 1 just above the plasmon, is looked for only where the plasmon lies under 5 eV.", "Between 0.5 and 5 eV, a small sphere of it in water absorbs with its most prominent peak at 4.29 eV, where its cross-section for each volume is 72 μm² per μm³ and ε is −0.98 + 5.0i. The sphere's plasmon needs ε₁ near −3.5 and a small ε₂.", "From 6.80 eV to 6.91 eV, ε₁ is negative for one polarisation and positive for another, and that is the widest of several such stretches. But to count as hyperbolic it has to be larger in size than ε₂ in both, and no such range is 0.05 eV wide. Within that stretch it comes nearest at 6.85 eV, where ε is 0.08 + 2.7i along a, −0.07 + 2.8i along b and 0.05 + 2.9i along c."]}, "run_times": {"this_property": ["r²SCAN single point with independent-particle optics (12 atoms, 360 k-points, 180-point k-mesh for the optics, 164 bands, k·p interpolation between the k-points): 1.7 min on 4 vCPUs (AMD EPYC)."]}}